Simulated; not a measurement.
{"series": "Ions by the loss of NH2 from Ir(NH2)X, in the gas", "what_changes": "the ligand X", "about": "These values are gathered from the members' own records, and the series may have further members that aren't given here. A pair of members is compared in the methods that have both. The methods disagree on it if two put it in opposite orders, each by more than any stated margin, and it's otherwise too close to tell if one is within that margin. Signs are counted likewise. A percentage is null where the mean size is within the margin. Agreement between methods doesn't show that they're right.", "quantities": [{"quantity": "the threshold at 0 K of dissociative attachment, with the electron on what is lost, in eV", "methods_and_checks": ["A threshold is the least energy that an electron has to bring for the parts at rest, with no barrier or resonance calculated, and a negative one means that the step gives out energy. Single points in PySCF, in a triple-zeta basis with diffuse functions (quadruple zeta for CCSD(T)), on ωB97X-D3(BJ) structures, with a shared spin–orbit shift and, unless the value is vertical, zero-point energy. A member may never have been made. Each ion has the lowest form that any start reached. Other isomers weren't searched for, and may lie lower. Thresholds of attachment aren't checked against measurements."], "members": [{"member": "e⁻ + IrF(NH2) → IrF + NH2⁻ (X = F)", "note": "The spin–orbit shift, which is only rough for a transition metal's ions, is 0.32 eV for this value. The quartet of IrF(NH2) lies too close to its doublet to be sure of its spin. Its own record has more doubts.", "ωB97M-V": 2.95, "PBE0-D3(BJ)": 3.19, "r²SCAN-D4": 3.27, "B2GP-PLYP-D3(BJ)": 3.09, "CCSD(T)": 3.11}, {"member": "e⁻ + IrCl(NH2) → IrCl + NH2⁻ (X = Cl)", "note": "The quartet of IrCl(NH2) lies too close to its doublet to be sure of its spin. In the reference determinant of CCSD(T), IrCl(NH2) is a mixture of spins (⟨S²⟩ is 0.91, against 0.75 for a pure doublet), which makes CCSD(T) and B2GP-PLYP-D3(BJ) less sure.", "ωB97M-V": 2.7, "PBE0-D3(BJ)": 2.92, "r²SCAN-D4": 3.05, "B2GP-PLYP-D3(BJ)": 2.77, "CCSD(T)": 2.83}, {"member": "e⁻ + Ir(NH2)2 → Ir(NH2) + NH2⁻ (X = NH2, amido)", "ωB97M-V": 2.92, "PBE0-D3(BJ)": 3.1, "r²SCAN-D4": 3.14, "B2GP-PLYP-D3(BJ)": 3.03, "CCSD(T)": 2.99}], "agreement": {"margin": 0.05, "all methods": {"on_each_member's_sign": {"agree": 3, "disagree": 0}, "on_each_pair's_order": {"agree": 2, "disagree": 0, "too_close_to_tell": 1}}, "PBE0-D3(BJ) against ωB97M-V": {"on_each_member's_sign": {"agree": 3, "disagree": 0}, "on_each_pair's_order": {"agree": 2, "disagree": 0, "too_close_to_tell": 1}, "mean_difference": 0.213, "mean_absolute_difference_as_percent_of_the_mean_size": 7.5, "mean_absolute_difference_in_changes_between_members_as_percent_of_their_mean_size": 24.0}, "r²SCAN-D4 against ωB97M-V": {"on_each_member's_sign": {"agree": 3, "disagree": 0}, "on_each_pair's_order": {"agree": 2, "disagree": 0, "too_close_to_tell": 1}, "mean_difference": 0.297, "mean_absolute_difference_as_percent_of_the_mean_size": 10.4, "mean_absolute_difference_in_changes_between_members_as_percent_of_their_mean_size": 52.0}, "B2GP-PLYP-D3(BJ) against ωB97M-V": {"on_each_member's_sign": {"agree": 3, "disagree": 0}, "on_each_pair's_order": {"agree": 2, "disagree": 0, "too_close_to_tell": 1}, "mean_difference": 0.107, "mean_absolute_difference_as_percent_of_the_mean_size": 3.7, "mean_absolute_difference_in_changes_between_members_as_percent_of_their_mean_size": 28.0}, "CCSD(T) against ωB97M-V": {"on_each_member's_sign": {"agree": 3, "disagree": 0}, "on_each_pair's_order": {"agree": 2, "disagree": 0, "too_close_to_tell": 1}, "mean_difference": 0.12, "mean_absolute_difference_as_percent_of_the_mean_size": 4.2, "mean_absolute_difference_in_changes_between_members_as_percent_of_their_mean_size": 36.0}}}, {"quantity": "the threshold at 0 K of dissociative ionisation, in eV", "methods_and_checks": ["A threshold is the least energy that an electron has to bring for the parts at rest, with no barrier or resonance calculated, and a negative one means that the step gives out energy. Single points in PySCF, in a triple-zeta basis with diffuse functions (quadruple zeta for CCSD(T)), on ωB97X-D3(BJ) structures, with a shared spin–orbit shift and, unless the value is vertical, zero-point energy. A member may never have been made. Each ion has the lowest form that any start reached. Other isomers weren't searched for, and may lie lower. The check that follows covers only the members that are marked as within it. On 16 measured thresholds of dissociative ionisation (of halomethanes, three hydrides and three carbonyls), ωB97M-V is off by a mean of 0.25 eV (2.1%), which passes the limit of 3% that was set beforehand, as do its trends."], "members": [{"member": "e⁻ + IrF(NH2) → IrF⁺ + NH2 + 2 e⁻ (X = F)", "note": "The quartet of IrF(NH2) lies too close to its doublet to be sure of its spin. In the reference determinant of B2GP-PLYP-D3(BJ), IrF(NH2) is a mixture of spins (⟨S²⟩ is 1.01, against 0.75 for a pure doublet), which makes B2GP-PLYP-D3(BJ) less sure.", "ωB97M-V": 12.96, "PBE0-D3(BJ)": 13.07, "r²SCAN-D4": 13.29, "B2GP-PLYP-D3(BJ)": 13.16, "CCSD(T)": 13.21}, {"member": "e⁻ + IrCl(NH2) → IrCl⁺ + NH2 + 2 e⁻ (X = Cl)", "note": "The quartet of IrCl(NH2) lies too close to its doublet to be sure of its spin. In the reference determinant of CCSD(T), IrCl(NH2) is a mixture of spins (⟨S²⟩ is 0.91, against 0.75 for a pure doublet), which makes CCSD(T) and B2GP-PLYP-D3(BJ) less sure.", "ωB97M-V": 12.39, "PBE0-D3(BJ)": 12.43, "r²SCAN-D4": 12.63, "B2GP-PLYP-D3(BJ)": 12.51, "CCSD(T)": 12.58}, {"member": "e⁻ + Ir(NH2)2 → Ir(NH2)⁺ + NH2 + 2 e⁻ (X = NH2, amido)", "ωB97M-V": 11.64, "PBE0-D3(BJ)": 11.61, "r²SCAN-D4": 11.74, "B2GP-PLYP-D3(BJ)": 11.75, "CCSD(T)": 11.85}], "agreement": {"margin": 0.05, "all methods": {"on_each_member's_sign": {"agree": 3, "disagree": 0}, "on_each_pair's_order": {"agree": 3, "disagree": 0}}, "PBE0-D3(BJ) against ωB97M-V": {"on_each_member's_sign": {"agree": 3, "disagree": 0}, "on_each_pair's_order": {"agree": 3, "disagree": 0}, "mean_difference": 0.04, "mean_absolute_difference_as_percent_of_the_mean_size": 0.5, "mean_absolute_difference_in_changes_between_members_as_percent_of_their_mean_size": 10.6}, "r²SCAN-D4 against ωB97M-V": {"on_each_member's_sign": {"agree": 3, "disagree": 0}, "on_each_pair's_order": {"agree": 3, "disagree": 0}, "mean_difference": 0.223, "mean_absolute_difference_as_percent_of_the_mean_size": 1.8, "mean_absolute_difference_in_changes_between_members_as_percent_of_their_mean_size": 17.4}, "B2GP-PLYP-D3(BJ) against ωB97M-V": {"on_each_member's_sign": {"agree": 3, "disagree": 0}, "on_each_pair's_order": {"agree": 3, "disagree": 0}, "mean_difference": 0.143, "mean_absolute_difference_as_percent_of_the_mean_size": 1.2, "mean_absolute_difference_in_changes_between_members_as_percent_of_their_mean_size": 6.8}, "CCSD(T) against ωB97M-V": {"on_each_member's_sign": {"agree": 3, "disagree": 0}, "on_each_pair's_order": {"agree": 3, "disagree": 0}, "mean_difference": 0.217, "mean_absolute_difference_as_percent_of_the_mean_size": 1.8, "mean_absolute_difference_in_changes_between_members_as_percent_of_their_mean_size": 4.5}}}, {"quantity": "the threshold at 0 K of dissociative attachment, with the electron on what remains, in eV", "methods_and_checks": ["A threshold is the least energy that an electron has to bring for the parts at rest, with no barrier or resonance calculated, and a negative one means that the step gives out energy. Single points in PySCF, in a triple-zeta basis with diffuse functions (quadruple zeta for CCSD(T)), on ωB97X-D3(BJ) structures, with a shared spin–orbit shift and, unless the value is vertical, zero-point energy. A member may never have been made. Each ion has the lowest form that any start reached. Other isomers weren't searched for, and may lie lower. Thresholds of attachment aren't checked against measurements."], "members": [{"member": "e⁻ + IrF(NH2) → IrF⁻ + NH2 (X = F)", "note": "The quartet of IrF(NH2) lies too close to its doublet to be sure of its spin. In the reference determinant of B2GP-PLYP-D3(BJ), IrF(NH2) is a mixture of spins (⟨S²⟩ is 1.01, against 0.75 for a pure doublet), which makes B2GP-PLYP-D3(BJ) less sure.", "ωB97M-V": 2.01, "PBE0-D3(BJ)": 2.0, "r²SCAN-D4": 2.02, "B2GP-PLYP-D3(BJ)": 1.98, "CCSD(T)": 1.93}, {"member": "e⁻ + IrCl(NH2) → IrCl⁻ + NH2 (X = Cl)", "note": "The quartet of IrCl(NH2) lies too close to its doublet to be sure of its spin. In the reference determinant of CCSD(T), IrCl(NH2) is a mixture of spins (⟨S²⟩ is 0.91, against 0.75 for a pure doublet), which makes CCSD(T) and B2GP-PLYP-D3(BJ) less sure. Its own record has more doubts.", "ωB97M-V": 1.61, "PBE0-D3(BJ)": 1.62, "r²SCAN-D4": 1.64, "B2GP-PLYP-D3(BJ)": 1.55, "CCSD(T)": 1.56}, {"member": "e⁻ + Ir(NH2)2 → Ir(NH2)⁻ + NH2 (X = NH2, amido)", "note": "In the reference determinant of B2GP-PLYP-D3(BJ), Ir(NH2)⁻ is a mixture of spins (⟨S²⟩ is 1.00, against 0.75 for a pure doublet), which makes B2GP-PLYP-D3(BJ) less sure.", "ωB97M-V": 2.71, "PBE0-D3(BJ)": 2.72, "r²SCAN-D4": 2.72, "B2GP-PLYP-D3(BJ)": 2.77, "CCSD(T)": 2.62}], "agreement": {"margin": 0.05, "all methods": {"on_each_member's_sign": {"agree": 3, "disagree": 0}, "on_each_pair's_order": {"agree": 3, "disagree": 0}}, "PBE0-D3(BJ) against ωB97M-V": {"on_each_member's_sign": {"agree": 3, "disagree": 0}, "on_each_pair's_order": {"agree": 3, "disagree": 0}, "mean_difference": 0.00333, "mean_absolute_difference_as_percent_of_the_mean_size": 0.5, "mean_absolute_difference_in_changes_between_members_as_percent_of_their_mean_size": 1.8}, "r²SCAN-D4 against ωB97M-V": {"on_each_member's_sign": {"agree": 3, "disagree": 0}, "on_each_pair's_order": {"agree": 3, "disagree": 0}, "mean_difference": 0.0167, "mean_absolute_difference_as_percent_of_the_mean_size": 0.8, "mean_absolute_difference_in_changes_between_members_as_percent_of_their_mean_size": 1.8}, "B2GP-PLYP-D3(BJ) against ωB97M-V": {"on_each_member's_sign": {"agree": 3, "disagree": 0}, "on_each_pair's_order": {"agree": 3, "disagree": 0}, "mean_difference": -0.01, "mean_absolute_difference_as_percent_of_the_mean_size": 2.4, "mean_absolute_difference_in_changes_between_members_as_percent_of_their_mean_size": 10.9}, "CCSD(T) against ωB97M-V": {"on_each_member's_sign": {"agree": 3, "disagree": 0}, "on_each_pair's_order": {"agree": 3, "disagree": 0}, "mean_difference": -0.0733, "mean_absolute_difference_as_percent_of_the_mean_size": 3.5, "mean_absolute_difference_in_changes_between_members_as_percent_of_their_mean_size": 3.6}}}]}